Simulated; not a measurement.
{"title": "A matched pair for the selective deposition of Ru: Ru(dmbd)(CO)₃, with butanal as the inhibitor, on Ru(0001) and on SiOCH", "precursor": "Ru(dmbd)(CO)₃ [tricarbonyl(2,3-dimethylbutadiene)ruthenium]", "inhibitor": "butanal", "co-reactant": "H₂ [hydrogen]", "series": ["Selective deposition: each precursor, after butanal, on two surfaces. The first is bare Ru(0001), and the second is methylated amorphous SiO₂ (a model of SiOCH), with 2.8 Si–CH₃ and 1.4 OH per nm²", "Selective deposition: Ru(dmbd)(CO)₃ [tricarbonyl(2,3-dimethylbutadiene)ruthenium], after each inhibitor, on two surfaces. The first is bare Ru(0001), and the second is methylated amorphous SiO₂ (a model of SiOCH), with 2.8 Si–CH₃ and 1.4 OH per nm²"], "method": "Plane-wave PAW DFT, on periodic slabs. Learned potentials quenched any glass and proposed the poses and paths, and r²SCAN+rVV10 refined the lowest, so it gives the structures, bond lengths and charges. The other functionals' energies are single points on those structures, with hybrids only where the slab has a gap. A lower pose or path may exist, and only a few sorts of first reaction were searched. On a layer those were up to three sorts at what is left of the surface, and one attack on the inhibitor.", "known_errors": "Such calculations failed our test of whether they predict a measured selectivity. A kinetic rule, which we fixed beforehand, turned their energies into a call of growth on one surface, on the other, or with no selectivity. It was right for 22 of 50 published cases (44%), where always saying “no selectivity” is right for 25. Of the 25 selective cases it got 6 and had 3 backwards, and it called 9 of the other 25 selective. Where all the functionals agreed it was right for 19 of 38. On 24 further cases it got 11, as does that same guess. This tests the slabs, the energies and that rule together, and says nothing of any one energy's accuracy. The simpler comparisons of rates that are given here weren't tested themselves, and neither they nor the methods' agreement should be read as a forecast of whether or where a film grows. Each surface is one small, ideal patch, which is taken to stay as it is. A rate is that of the most reactive site that was found, however scarce, so a face with few such sites can seem as reactive as one with many. Steps, grain boundaries, dirt, later reactions, the precursor's decomposition in the gas and the growth of nuclei are left out, so a ratio of first steps' rates isn't a film's selectivity. This method's transition states missed our check against measurements: r²SCAN+rVV10 put 18 of 19, mostly of small molecules on silicon and metals, lower against the gas than experiments do, and was off by 0.38 eV on average (76% of their mean size, or 3.7 decades in a rate at 250 °C), and rev-vdW-DF2 by 0.30 eV (59%). A second check judged r²SCAN+rVV10's mean errors by pass marks that we fixed beforehand. Its measurements are mostly of small molecules, and its desorptions mostly of weakly bound ones, near 200 K. The 55 free-energy barriers to desorption from metals were 22% off, mostly too high, which passes, but is no better than guessing one value for all (rev-vdW-DF2 was 30% off, mostly too low, and misses). Without Au and Ag r²SCAN+rVV10's error is 32%, which would miss. The 31 on bare oxides and graphite were 18% off, which passes (rev-vdW-DF2 was 29% off, and misses). The 20 prefactors of desorption were 1.5 decades off, mostly too high, which only just passes, but is no better than guessing one value for all. The 16 free-energy barriers to a first reaction on metals were 26% off, mostly too low, which misses (rev-vdW-DF2 was 26% off, mostly too low, and misses). The 14 free-energy barriers to a layer's decomposition on metals were 51% off, mostly too high, which misses, and is no better than guessing one value for all (rev-vdW-DF2 was 50% off, and misses). The worst was four times too high, in a perfect layer that left its fragments no free site, and 3 more layers gave no value. The 10 chances that a precursor reacts at a collision were 4.2 decades off, too high in 8, which misses, and is no better than guessing one value for all (rev-vdW-DF2 was 4.0 decades off, too high in 8, and misses). About half of those references are our estimates from the dose that saturates a face, whereas the calculation is for its best site. The 12 chances that H₂ or CH₄ reacts at a collision with a metal were 1.6 decades off, too high in 12, which passes (rev-vdW-DF2 was 1.0 decades off, too high in 10, and passes). The 43 full layers' densities were 27% off, which misses. On metals the outcome was right for 42 of 43 molecules that react on heating, and 18 of 27 that leave whole, which misses. Another 5 of its slowest cases hadn't ended. No rate was checked for a precursor of Mo, Ru or Hf, on a native oxide, or for any precursor on a layer. The SiOCH slab may not be in its lowest form. ", "definitions": "Energies are electronic ones, in eV, with no zero-point term. A binding energy, a top and a reaction energy count from the surface and the molecule apart, and are negative where they lie lower. A reaction's top is its highest saddle, or what stands in for one, and its products may lie higher still. Its barrier is that top above the whole molecule's bound state, as it's given. No barrier was searched between that state and the gas or a path's start, so the desorption barrier is taken as the binding's size. A reaction's values are those of the site where its path was followed, and its product may lie lower at another. A table of the fastest reaction's rates takes each method's own fastest at each temperature. But on a layer each reaction's way in from the gas was followed too, and gives the top where it's the harder step. A layer's loss counts from the intact layer, with any co-reactant apart. It's that of one of the better-held molecules, so a weaker one may go sooner, and the last ones later. A method that has no value for it is given r²SCAN+rVV10's in the fates. Those and the uptakes are a freshly dosed layer's, before any co-reactant. A star marks what is bound to the surface, and ·H a molecule or ligand that has taken up a hydrogen.", "rates": {"about": "Rates are by transition-state theory, from each named method's energies on r²SCAN+rVV10's structures, with a value for each temperature. The spread is the range of the methods' logarithms. rev-vdW-DF2 and optB88-vdW are close kin, so their agreement shows little. Gases are ideal, with their translation, rigid rotation, symmetry number and spin. Calculated vibrations are r²SCAN+rVV10's harmonic ones, of the whole molecule and of the surface's light atoms that it engages. A small imaginary one counts as real, and any under 50 cm⁻¹ is raised to that. Estimated vibrations come from a rule of ours, which turns a gas's rigid motions into soft vibrations and is fitted to calculated ones, so their prefactors are only typical ones. On 919 calculated states, most of them outside that fit, it misses the free energy's thermal part by 12% on average (about 13-fold in a rate at 280 °C), and by far more with bulky ligands, so it's shifted to match a like calculated state where there is one. For a bulky precursor that is bonded or reacting on an insulator's layer, that shift instead comes from fits of ours to how tightly its structure is held, made on about 4,000 calculated states. With each face left out in turn, they miss those states' thermal part by 5% on average (about threefold in a rate at 250 °C). They're less sure in the most crowded states, and at a top that is no saddle. On a conductor's layer the same fits are used, and are less sure, since they were made on insulators. They're corrected there by half of their mean miss on the clean face, for that precursor or else for others. Every site is taken to cover 0.2 nm², to match the calculated one, to ignore its neighbours and to trap each molecule that strikes it while it's empty. Desorption follows from that by detailed balance. “At once” marks a constant over kT/h, about 10¹³ s⁻¹, where this theory fails and no spread is given. A reaction's rate is how fast an unreacted site is converted for good, if that were its only reaction. A product can fall back until its by-product leaves, or until a further step uses it up, which is assumed to take a second. Only the time that a site spends unreacted is counted, unless a reaction's note says otherwise, so a rate can exceed that step's. A reaction with no barrier, whose product lies below the bound molecule, is taken straight from the gas, with no wait as that molecule, so its rate is an upper limit. A layer's group that leaves as a molecule counts as lost only once it's in the gas. An H atom that splits off an arriving molecule on a metal is assumed not to return. The rate includes the wait for a molecule, so it can't exceed the collisions, and methods that all reach that limit may still differ on the barrier. Tunnelling, other conformers and a weakly bound molecule's free gliding are left out, so the spread isn't the whole error. These are single steps on an ideal face, and not rates of growth.", "celsius": [150, 250, 350], "pressures_Pa": {"precursor": 10, "inhibitor": 100, "co-reactant": 100}}, "surfaces": {"Ru(0001)": {"is": "bare Ru(0001)", "work_function_eV": {"r²SCAN+rVV10": 5.15}}, "SiOCH": {"is": "methylated amorphous SiO₂ (a model of SiOCH), with 2.8 Si–CH₃ and 1.4 OH per nm²", "note": "This is one patch of 1.5 nm² of one glass, whose sites differ from each other and from other patches'. It has strained small rings, and hollows about 5 Å deep. Its methyls are all on top, where a real low-k film also has them inside, and often pores.", "slab's_band_edges_from_the_vacuum_eV": {"r²SCAN+rVV10": {"highest_filled": -7.73, "lowest_empty": -1.43}, "HSE06-D3(BJ)": {"highest_filled": -8.57, "lowest_empty": -1.24}}}}, "precursor_on_the_clean_surfaces": {"Ru(0001)": {"cell": "1.01 nm², 64 atoms before the gas, 3×3 k-points and 540 eV", "whole_molecule": {"held_by": "9 bonds between its C and the face's Ru, 3 bonds between its O and the face's Ru and 3 bonds between its Ru and the face's Ru", "shortest_distances_Å": {"its C to the face's Ru": 2.13, "its O to the face's Ru": 2.13, "its Ru to the face's Ru": 2.76}, "its_most_stretched_bond": "C–O, by 9%", "bader_charge_of_the_bound_molecule_e": -1.48, "binding_energy_eV": {"r²SCAN+rVV10": -4.14, "rev-vdW-DF2": -3.49, "optB88-vdW": -3.22, "spread": "0.92 eV (22%)"}, "vibrations": "calculated", "desorption": {"log10_prefactor_per_second_at_250_C": 20.8, "log10_rate_constant_per_second": {"r²SCAN+rVV10": [-28.4, -19.0, -12.6], "rev-vdW-DF2": [-20.7, -12.7, -7.4], "optB88-vdW": [-17.4, -10.1, -5.1], "spread": [11.0, 8.9, 7.5]}}}, "fastest_reaction_by_r²SCAN+rVV10_at_250_C": {"equation": "Ru(dmbd)(CO)₃ → Ru(dmbd)(CO)₂* + CO*", "doubts": ["Some of these results are doubtful; see the notes after them."], "sort": "scission of its Ru–CO bond", "bader_charge_of_the_gas's_atoms_at_its_end_e": -1.04, "reaction_energy_eV": {"r²SCAN+rVV10": -4.6, "rev-vdW-DF2": -3.95, "optB88-vdW": -3.8, "spread": "0.80 eV (17%)"}, "vibrations": "calculated", "notes_on_the_results": {"doubts": ["No barrier was found on the path to its product, so its rate is an upper limit.", "Its reaction energy is that of a lower form of the product, to which no way was calculated."]}}, "log10_rate_of_the_fastest_reaction_per_site_per_second": {"r²SCAN+rVV10": [4.2, 4.1, 4.1], "rev-vdW-DF2": [4.2, 4.1, 4.1], "optB88-vdW": [4.2, 4.1, 4.1], "spread": [0.0, 0.0, 0.0]}, "other_reactions": [{"equation": "Ru(dmbd)(CO)₃ → C₉H₉O₃Ru* + H*, by C–H scission", "doubts": ["Some of these results are doubtful; see the notes after them."], "r²SCAN+rVV10": {"top_eV": -3.85, "reaction_energy_eV": -4.82}, "notes_on_the_results": {"doubts": ["In its product's settled form a further bond (Ru–C) is 43% longer than in the gas, and so has all but parted.", "Its reaction energy is that of a lower form of the product, to which no way was calculated."]}}]}, "SiOCH": {"cell": "1.45 nm², 109 atoms before the gas, 1×1 k-points and 540 eV", "whole_molecule": {"held_by": "1 hydrogen bond between its O and the face's H", "shortest_distances_Å": {"its O to the face's H": 2.14}, "bader_charge_of_the_bound_molecule_e": 0.0, "binding_energy_eV": {"r²SCAN+rVV10": -0.69, "rev-vdW-DF2": -0.59, "optB88-vdW": -0.89, "HSE06-D3(BJ)": -0.77, "ωB97M-V": -0.72, "spread": "0.30 eV (43%)"}, "vibrations": "calculated", "desorption": {"log10_rate_constant_per_second": {"r²SCAN+rVV10": [11.8, "at once", "at once"], "rev-vdW-DF2": [12.9, "at once", "at once"], "optB88-vdW": [9.3, 11.1, 12.3], "HSE06-D3(BJ)": [10.8, 12.3, "at once"], "ωB97M-V": [11.3, 12.7, "at once"], "spread": [3.6, null, null]}}}, "fastest_reaction_by_r²SCAN+rVV10_at_250_C": {"equation": "O–H* + Ru(dmbd)(CO)₃ → O–Ru(CO)₃(dmbd·H)*", "doubts": ["Some of these results are doubtful; see the notes after them."], "sort": "addition of the face's O–H to its dmbd ligand and its Ru", "lengths_at_its_top_Å": {"O–H, parting": 1.56, "H–C, forming": 1.22, "Ru–O, forming": 2.97}, "bader_charge_of_the_gas's_atoms_at_its_end_e": 0.7, "barrier_eV": {"r²SCAN+rVV10": 1.22, "rev-vdW-DF2": 1.19, "optB88-vdW": 1.19, "HSE06-D3(BJ)": 1.28, "ωB97M-V": 1.23, "spread": "0.09 eV (7%)"}, "top_eV": {"r²SCAN+rVV10": 0.53, "rev-vdW-DF2": 0.6, "optB88-vdW": 0.3, "HSE06-D3(BJ)": 0.51, "ωB97M-V": 0.5, "spread": "0.30 eV (57%)"}, "reaction_energy_eV": {"r²SCAN+rVV10": -0.7, "rev-vdW-DF2": -0.55, "optB88-vdW": -0.91, "HSE06-D3(BJ)": -0.66, "ωB97M-V": -0.73, "spread": "0.36 eV (51%)"}, "vibrations": "calculated", "log10_prefactor_per_second_at_250_C": 12.1, "notes_on_the_results": {"doubts": ["By r²SCAN+rVV10 at 250 °C its product mostly falls back, so its rate rests on the assumed further step, and would be higher if that is quicker.", "A path with a saddle 0.34 eV lower was passed over, for its poorer product or its other stages."]}}, "log10_rate_of_the_fastest_reaction_per_site_per_second": {"r²SCAN+rVV10": [-9.1, -9.5, -9.6], "rev-vdW-DF2": [-10.1, -10.9, -9.9], "optB88-vdW": [-6.3, -7.4, -7.6], "HSE06-D3(BJ)": [-9.0, -9.9, -9.7], "ωB97M-V": [-8.7, -9.1, -9.5], "spread": [3.8, 3.5, 2.3]}, "other_reactions": [{"equation": "Ru(dmbd)(CO)₃ → Ru(dmbd)(CO)₂* + CO", "r²SCAN+rVV10": {"top_eV": 0.94, "reaction_energy_with_the_by_product_in_the_gas_eV": 1.06}}]}}, "inhibitor_on_the_clean_surfaces": {"Ru(0001)": {"cell": "1.01 nm², 64 atoms before the gas, 3×3 k-points and 540 eV", "whole_molecule": {"held_by": "2 bonds between its C and the face's Ru, 2 bonds between its O and the face's Ru and 1 bond between its H and the face's Ru", "shortest_distances_Å": {"its C to the face's Ru": 2.16, "its O to the face's Ru": 2.12, "its H to the face's Ru": 1.82}, "its_most_stretched_bond": "C–O, by 12%", "bader_charge_of_the_bound_molecule_e": -0.56, "binding_energy_eV": {"r²SCAN+rVV10": -1.67, "rev-vdW-DF2": -1.35, "optB88-vdW": -1.28, "spread": "0.39 eV (23%)"}, "vibrations": "calculated", "desorption": {"log10_prefactor_per_second_at_250_C": 18.3, "log10_rate_constant_per_second": {"r²SCAN+rVV10": [-1.5, 2.3, 4.8], "rev-vdW-DF2": [2.2, 5.3, 7.4], "optB88-vdW": [3.1, 6.0, 8.0], "spread": [4.6, 3.7, 3.2]}}}, "fastest_reaction_by_r²SCAN+rVV10_at_250_C": {"equation": "butanal → C₄H₇O* + H*, by C–H scission", "doubts": ["Some of these results are doubtful; see the notes after them."], "sort": "scission of one of its C–H bonds", "lengths_at_its_top_Å": {"C–H, parting": 1.49}, "bader_charge_of_the_gas's_atoms_at_its_end_e": -0.89, "barrier_eV": {"r²SCAN+rVV10": 0.11, "rev-vdW-DF2": 0.15, "optB88-vdW": 0.22, "spread": "0.11 eV (100%)"}, "top_eV": {"r²SCAN+rVV10": -1.56, "rev-vdW-DF2": -1.21, "optB88-vdW": -1.06, "spread": "0.50 eV (32%)"}, "reaction_energy_eV": {"r²SCAN+rVV10": -2.26, "rev-vdW-DF2": -1.88, "optB88-vdW": -1.74, "spread": "0.52 eV (23%)"}, "vibrations": "calculated", "log10_prefactor_per_second_at_250_C": 13.0, "notes_on_the_results": {"doubts": ["Its reaction energy is that of a lower form of the product, to which no way was calculated."]}}, "log10_rate_of_the_fastest_reaction_per_site_per_second": {"r²SCAN+rVV10": [5.5, 5.4, 5.4], "rev-vdW-DF2": [5.5, 5.4, 5.4], "optB88-vdW": [5.5, 5.4, 5.4], "spread": [0.0, 0.0, 0.0]}}, "SiOCH": {"cell": "1.45 nm², 109 atoms before the gas, 1×1 k-points and 540 eV", "whole_molecule": {"held_by": "1 hydrogen bond between its O and the face's H", "shortest_distances_Å": {"its O to the face's H": 1.72}, "bader_charge_of_the_bound_molecule_e": 0.03, "binding_energy_eV": {"r²SCAN+rVV10": -0.84, "rev-vdW-DF2": -0.8, "optB88-vdW": -1.0, "HSE06-D3(BJ)": -0.9, "ωB97M-V": -0.87, "spread": "0.20 eV (24%)"}, "vibrations": "calculated", "desorption": {"log10_prefactor_per_second_at_250_C": 17.4, "log10_rate_constant_per_second": {"r²SCAN+rVV10": [8.7, 10.3, 11.5], "rev-vdW-DF2": [9.2, 10.8, 11.8], "optB88-vdW": [6.7, 8.8, 10.1], "HSE06-D3(BJ)": [8.0, 9.8, 11.0], "ωB97M-V": [8.3, 10.1, 11.2], "spread": [2.5, 2.0, 1.7]}}}, "fastest_reaction_by_r²SCAN+rVV10_at_250_C": {"equation": "O–H* + butanal → O–(butanal·H)*", "sort": "addition of the face's O–H across its C=O bond", "lengths_at_its_top_Å": {"O–H, parting": 1.73, "H–O, forming": 1.01, "C–O, forming": 2.22}, "bader_charge_of_the_gas's_atoms_at_its_end_e": 0.02, "barrier_eV": {"r²SCAN+rVV10": 1.69, "rev-vdW-DF2": 1.59, "optB88-vdW": 1.61, "HSE06-D3(BJ)": 1.81, "ωB97M-V": 1.83, "spread": "0.24 eV (14%)"}, "top_eV": {"r²SCAN+rVV10": 0.85, "rev-vdW-DF2": 0.79, "optB88-vdW": 0.6, "HSE06-D3(BJ)": 0.91, "ωB97M-V": 0.96, "spread": "0.36 eV (42%)"}, "reaction_energy_eV": {"r²SCAN+rVV10": -0.83, "rev-vdW-DF2": -0.73, "optB88-vdW": -0.87, "HSE06-D3(BJ)": -0.9, "ωB97M-V": -0.85, "spread": "0.17 eV (20%)"}, "vibrations": "calculated", "log10_prefactor_per_second_at_250_C": 12.2}, "log10_rate_of_the_fastest_reaction_per_site_per_second": {"r²SCAN+rVV10": [-11.2, -9.1, -8.0], "rev-vdW-DF2": [-10.6, -8.6, -8.6], "optB88-vdW": [-8.3, -6.9, -7.5], "HSE06-D3(BJ)": [-12.0, -9.7, -8.2], "ωB97M-V": [-12.6, -10.2, -8.6], "spread": [4.3, 3.3, 1.1]}, "other_reactions": [{"equation": "butanal → C₄H₈O(CH₃)*, with what it took from the face in brackets", "r²SCAN+rVV10": {"top_eV": 1.81, "reaction_energy_eV": -1.7}}]}}, "inhibitor_layers": {"Ru(0001)": {"form": "a layer of C₄H₇O from butanal, held by C–Ru and O–Ru bonds (butanal → C₄H₇O* + ½ H₂)", "molecules_in_the_cell": 6, "molecules_per_nm2": 3.8, "height_Å": 4.8, "bonds_to_the_face": {"C–Ru": {"for_each_molecule": 3.0, "mean_Å": 2.32}, "O–Ru": {"for_each_molecule": 1.5, "mean_Å": 2.18}}, "share_of_the_face_hidden_from_above": 0.96, "widest_opening_from_above_Å": 0.7, "widest_opening_with_one_missing_Å": 2.8, "energy_of_adding_the_first_eV": {"r²SCAN+rVV10": -1.62, "rev-vdW-DF2": -1.35, "optB88-vdW": -1.27, "spread": "0.35 eV (22%)"}}, "SiOCH": {"no_layer": "No layer was built, since by r²SCAN+rVV10 the whole molecule leaves within a second even at 100 °C, and no reaction that was found would leave a lasting product within an hour at 1 kPa and up to 400 °C."}}, "precursor_on_a_full_layer": {"Ru(0001)": {"cell": "1.57 nm², with 172 atoms in the slab and its layer, 2×2 k-points and a cutoff of 540 eV", "whole_molecule": {"held_by": "no bond or hydrogen bond, going by distances", "shortest_distances_Å": {"its H to an inhibitor's H": 2.06}, "height_of_its_Ru_above_the_undisturbed_layer's_highest_heavy_atom_Å": 2.2, "bader_charge_of_the_bound_molecule_e": -0.01, "binding_energy_eV": {"r²SCAN+rVV10": -0.61, "rev-vdW-DF2": -0.5, "optB88-vdW": -0.75, "spread": "0.25 eV (41%)"}, "vibrations": "estimated", "desorption": {"log10_rate_constant_per_second": {"r²SCAN+rVV10": [12.5, "at once", "at once"], "rev-vdW-DF2": ["at once", "at once", "at once"], "optB88-vdW": [10.8, 12.3, "at once"]}}}, "fastest_reaction_by_r²SCAN+rVV10_at_250_C": {"equation": "Ru(dmbd)(CO)₃ → Ru(dmbd)(CO)₂* + CO*", "doubts": ["Some of these results are doubtful; see the notes after them."], "sort": "scission of its Ru–CO bond", "lengths_at_its_top_Å": {"Ru–C, parting": 2.11}, "barrier_eV": {"r²SCAN+rVV10": 1.26, "rev-vdW-DF2": 1.37, "optB88-vdW": 1.26, "spread": "0.11 eV (9%)"}, "top_eV": {"r²SCAN+rVV10": 0.65, "rev-vdW-DF2": 0.87, "optB88-vdW": 0.51, "spread": "0.36 eV (55%)"}, "reaction_energy_eV": {"r²SCAN+rVV10": -0.85, "rev-vdW-DF2": -0.61, "optB88-vdW": -0.9, "spread": "0.29 eV (34%)"}, "vibrations": "estimated", "log10_prefactor_per_second_at_250_C": 11.0, "notes_on_the_results": {"doubts": ["Its saddle wasn't followed down to the reactants and the products.", "The search moved inhibitors by up to 2.3 Å across the face, and the energies include that. No barrier to those moves was calculated, so the layer may block more than this shows."]}}, "log10_rate_of_the_fastest_reaction_per_site_per_second": {"r²SCAN+rVV10": [-11.7, -10.1, -9.4], "rev-vdW-DF2": [-14.3, -12.3, -10.9], "optB88-vdW": [-10.0, -8.8, -8.6], "spread": [4.3, 3.5, 2.3]}, "other_reactions": [{"equation": "Ru(dmbd)(CO)₃ → C₉H₉O₃Ru* + H*, by C–H scission", "doubts": ["Some of these results are doubtful; see the notes after them."], "r²SCAN+rVV10": {"top_eV": 0.99, "reaction_energy_eV": 0.48}, "notes_on_the_results": {"doubts": ["Its saddle wasn't followed down to the reactants and the products.", "Its product has a RuC₉H₉O₃ with no bond to the face or the layer. Whether that would stay wasn't calculated.", "The search moved inhibitors by up to 2.1 Å across the face, and the energies include that. No barrier to those moves was calculated, so the layer may block more than this shows."]}}]}}, "precursor_on_a_layer_with_one_molecule_missing": {"Ru(0001)": {"cell": "1.57 nm², with 160 atoms in the slab and its layer, 2×2 k-points and a cutoff of 540 eV", "whole_molecule": {"held_by": "bonding of its C to the face's Ru, bonding of its O to the face's Ru, bonding of its Ru to the face's Ru and bonding of its Ru to an inhibitor's O", "shortest_distances_Å": {"its O to the face's Ru": 2.14, "its C to the face's Ru": 1.99}, "height_of_its_Ru_above_the_undisturbed_layer's_highest_heavy_atom_Å": -1.8, "bader_charge_of_the_bound_molecule_e": -1.02, "binding_energy_eV": {"r²SCAN+rVV10": -1.21, "rev-vdW-DF2": -0.7, "optB88-vdW": -0.7, "spread": "0.51 eV (42%)"}, "vibrations": "estimated", "desorption": {"log10_prefactor_per_second_at_250_C": 20.7, "log10_rate_constant_per_second": {"r²SCAN+rVV10": [6.9, 9.6, 11.3], "rev-vdW-DF2": ["at once", "at once", "at once"], "optB88-vdW": ["at once", "at once", "at once"]}}}, "fastest_reaction_by_r²SCAN+rVV10_at_250_C": {"equation": "Ru(dmbd)(CO)₃ → Ru(dmbd)(CO)₂* + CO*", "doubts": ["Some of these results are doubtful; see the notes after them."], "sort": "scission of its Ru–CO bond", "lengths_at_its_top_Å": {"Ru–C, parting": 2.62}, "barrier_eV": "Its top lies below the bound state that is given.", "vibrations": "estimated", "notes_on_the_results": {"doubts": ["Its path passes through a minimum at -3.14 eV in r²SCAN+rVV10, and its rate includes the wait there, with estimated vibrations standing in for that minimum's. At 250 °C its product mostly returns to that minimum, so that wait rests on the assumed further step, and would be shorter if that is quicker.", "Its saddle wasn't followed down to the reactants and the products.", "Its own way in had a hump, which isn't counted, since in the learned potential another pose gets to the face more easily. No path between the two was searched.", "The search moved inhibitors by up to 2.3 Å across the face, and the energies include that. No barrier to those moves was calculated, so the layer may block more than this shows."]}}, "log10_rate_of_the_fastest_reaction_per_site_per_second": {"r²SCAN+rVV10": [0.1, 0.1, 0.2], "rev-vdW-DF2": [0.5, 0.4, 0.4], "optB88-vdW": [1.3, 1.1, 0.9], "spread": [1.2, 1.0, 0.7]}, "other_reactions": [{"equation": "Ru(dmbd)(CO)₃ → C₉H₉O₃Ru* + H*, by C–H scission"}, {"equation": "[C₄H₇O]* + Ru(dmbd)(CO)₃ → [C₄H₇O]Ru(dmbd)(CO)₂* + CO, where the inhibitor's group is in square brackets", "r²SCAN+rVV10": {"reaction_energy_with_the_by_product_in_the_gas_eV": -0.97}}], "notes_on_the_results": {"doubts": ["The whole precursor binds more strongly once it has entered between the inhibitors, which is listed as a reaction."]}}}, "comparison": {"about": "These are calculated steps on ideal slabs, and no forecast of whether or where a film grows, even where the methods agree. A rule that we built on such steps called 22 of 50 published cases of selective deposition rightly (44%), where always saying “no selectivity” gets 25. What follows comes from the same states as the rates above. The precursor's uptake is how often an empty site gains it for at least a second. Where the bound molecule stays that long, every collision is assumed to count, less any that a calculated saddle before that state turns back. Otherwise it's the collisions times the chance of its likeliest reaction that leaves its central atom there. It has a range where a product can fall back or carry that atom off, or where the whole molecule, if it ignored its neighbours, would fill most sites but leaves within a second, as the further step that uses that state up takes a second or no time. Where r²SCAN+rVV10 has a by-product leave within that second, its calculated exit is the further step, and gives no range. By our own criterion the inhibitor stays where a lone molecule takes the layer's form within 100 s at 100 Pa, and then can't return to the gas within a second. A form that loses an H to a metal, or an acidic one to a bare metallic nitride's N or a metal's adsorbed O (whose hop to the metal is assumed), stays instead unless it's over 0.2 eV uphill in free energy, with that H adsorbed or gone as H₂ at 0.1 Pa, and always where we lack the H's energy. The layer is then taken to be complete, unless heat removes one of its molecules, or takes one over the top of a scission on a metal (other than a β hydrogen's), within a second, which may only thin it, and the precursor then has no rate. Nor has it where a form that wouldn't last crosses such a top, or loses one of two fragments other than H, sooner than it returns to the gas. Otherwise, where no form stays the surface is taken to be clean, though a few molecules may still break there, and where only another form does, whose layer wasn't calculated, the precursor has no rate. A layer is full by our own cut-off on what a further molecule gains, and a missing molecule's site is as it was before the inhibitor came. Further bonds, cross-links and reactions of a molecule's leftover ligands are left out, and only a few sorts of loss were searched. A form that has given off a by-product is assumed not to return, though on a hydroxylated oxide it might, by taking a neighbouring OH's proton.", "the_inhibitor's_fate": {"Ru(0001)": {"note": "These leave out its decomposition, which has no calculated rate.", "r²SCAN+rVV10": ["stays unless it decomposes", "stays unless it decomposes", "stays unless it decomposes"], "rev-vdW-DF2": ["stays unless it decomposes", "stays unless it decomposes", "stays unless it decomposes"], "optB88-vdW": ["stays unless it decomposes", "stays unless it decomposes", "stays unless it decomposes"]}, "SiOCH": {"r²SCAN+rVV10": ["reacts too slowly to stay", "reacts too slowly to stay", "reacts too slowly to stay"], "rev-vdW-DF2": ["reacts too slowly to stay", "reacts too slowly to stay", "reacts too slowly to stay"], "optB88-vdW": ["reacts too slowly to stay", "reacts too slowly to stay", "reacts too slowly to stay"], "HSE06-D3(BJ)": ["reacts too slowly to stay", "reacts too slowly to stay", "reacts too slowly to stay"], "ωB97M-V": ["reacts too slowly to stay", "reacts too slowly to stay", "reacts too slowly to stay"]}}, "log10_of_the_precursor's_uptake_on_Ru(0001)_over_that_on_SiOCH": {"without the inhibitor": {"r²SCAN+rVV10": ["12.0 to 13.6", "11.1 to 13.7"], "rev-vdW-DF2": [14.3, "12.6 to 15.0", "11.6 to 14.0"], "optB88-vdW": [10.5, "9.7 to 11.5", "9.2 to 11.7"]}}, "at_250_C": {"the inhibitor": "By r²SCAN+rVV10, on Ru(0001) the inhibitor stays unless it decomposes, and on SiOCH it reacts too slowly to stay. On Ru(0001) no rate is given for the layer's loss by heat or H₂. The film's own surface is like Ru(0001), so in this model further doses of the inhibitor would fare on the film as they do there.", "without the inhibitor": "By r²SCAN+rVV10, on Ru(0001) the precursor binds by 4.1 eV and stays, and is assumed to be taken up at every collision, which is an upper limit, as any barrier on its way in is left out. On SiOCH the precursor is taken up by reacting (O–H* + Ru(dmbd)(CO)₃ → O–Ru(CO)₃(dmbd·H)*), at about 10^-9 s⁻¹, or at about 10^-8 s⁻¹ if that product, which can fall back, is used up at once. On SiOCH that reaction may have an easier way than the one that is given, so the rate may be too low. Its calculated uptake is at least tenfold faster on Ru(0001) by all 3 methods."}}}